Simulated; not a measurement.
{"formula": "SrGa", "space_group": "Cmcm", "property": "optical response and colour of a metal", "method": {"name": "r²SCAN", "program": "dft", "known_error": "In our tests on 21 metals, its reflectance near 633 nm missed the measured one by 4 percentage points in the median, but by 19 to 28 in copper, TiN and AuAl₂, and in an earlier test by 38 in VN."}, "notes": ["The spectrum is that of independent particles, without local fields or spin–orbit coupling. The free electrons' damping isn't calculated, but taken as 0.1 eV. The transitions between bands are smeared by 0.1 eV, and their lifetimes, which would smooth peaks and dips, are left out.", "A reflectance is a flat surface's at normal incidence, and the colour is that of its mirror reflection in daylight. They and ε are means over polarisations. The film is free-standing and has that mean ε, and the sunlight is AM1.5G. The sphere is far smaller than the wavelength, and a value for a range is a mean over photon energy. The dip is the lowest clear local minimum from 390 to 750 nm, and its place is only rough.", "The lowest plasmon is taken as the first energy at which ε₁ rises through zero with an ε₂ under 2, or under 5 if that zero is sharp. The strongest peak of energy loss can lie far higher. Over 8 eV ε₁ often grazes zero, so the plasmon can be many eV wide, and another zero could have counted. Its energy hasn't been tested against measurement."], "caution": "The crystal's structure or ground state is in some doubt; see the notes after the results.", "values": {"unscreened_plasma_energy_of_free_electrons_eV": 2.71, "least_unscreened_plasma_energy_over_polarisations_eV": 2.33, "polarisation_of_plasmon_and_onset": "along c", "lowest_plasmon_eV": 10.71, "interband_onset_eV": null, "reflectance_percent": {"450 nm": 42, "550 nm": 46, "633 nm": 50, "650 nm": 48}, "permittivity_at_633_nm": {"ε1": -0.4, "ε2": 15}, "dip_in_reflectance": {"wavelength_nm": 410, "reflectance_percent": 34}, "interband_ε2": {"0.5 eV": 16, "0.75 eV": 17, "1 eV": 17, "1.25 eV": 18, "1.5 eV": 19, "2 eV": 14, "3 eV": 7.1, "5 eV": 4.4}, "plasmonic_quality_−ε1/ε2_at_633_nm": 0.03, "colour_CIELAB": {"L*": 74, "a*": 1, "b*": 6, "C*": 6}, "sunlight_absorbed_by_an_opaque_piece_percent": 52, "daylight_through_a_10_nm_film_percent": 37, "width_of_hyperbolic_range_eV": 0.0, "absorption_of_a_small_sphere_in_water_um2_per_um3": {"400 to 700 nm": 24, "700 to 1350 nm": 7.5}, "mean_interband_ε2_from_800_to_2500_nm": 17}, "structure": {"cell": {"a": 4.798, "b": 14.327, "c": 7.316}, "sites": [["Sr", "4c", 0, 0.0583, 0.25], ["Sr", "4c", 0, 0.7809, 0.25], ["Ga", "8f", 0, 0.4169, 0.0753]], "relaxed_in": "r²SCAN", "starting_structure": "a calculated one from the Alexandria database"}, "ground_state": {"method": "r²SCAN", "program": "dft", "energy_above_hull_meV_per_atom": 57, "magnetic_order": "none"}, "notes_on_the_results": {"notes": ["The free electrons' plasma energy is 2.71 eV (2.3 along a, 2.6 along b and 3.2 along c). The plasmon is given for light polarised along c, where the crystal conducts best. That polarisation's ε₁ first rises through zero at 0.68 eV, but with an ε₂ of 15 that is too damped to count as a plasmon. The lowest zero that is sharp, or has little loss, is the plasmon at 10.71 eV.", "Up to 8 eV, the mean ε₂ of the transitions between bands has a local peak of 19 at 1.4 eV. For light polarised along c, the ε₂ of the transitions between bands is already over 1 at 0.3 eV, the lowest energy that is looked at, so no onset is given. A clear window, in which it stays under 1 just above the plasmon, is looked for only where the plasmon lies under 5 eV.", "At 633 nm, by axis, ε is 3.4 + 12i along a, −4.9 + 17i along b and 0.28 + 17i along c. Depending on the polarisation, it reflects 41% along a, 57% along b and 50% along c, a contrast of 16 points.", "Between 0.5 and 5 eV, a small sphere of it in water absorbs with its most prominent peak at 2.88 eV, where its cross-section for each volume is 38 μm² per μm³ and ε is −2.4 + 6.0i for the polarisation that absorbs most. By 5 eV that cross-section has risen further, to 94. The sphere's plasmon needs ε₁ near −3.5 and a small ε₂.", "From 4.45 eV to 5.83 eV, ε₁ is negative for one polarisation and positive for another, and that is the widest of several such stretches. But to count as hyperbolic it has to be larger in size than ε₂ in both, and no such range is 0.05 eV wide. Within that stretch it comes nearest at 4.76 eV, where ε is 1.1 + 5.2i along a, −1.4 + 4.0i along b and −1.6 + 4.4i along c.", "The remaining notes are on the crystal's structure and ground state.", "Another structure of this formula, one built by analogy with a form of SrIn, in space group Cmcm too but with its atoms arranged differently, lies 32 meV per atom below the crystal."]}, "run_times": {"this_property": ["r²SCAN single point with independent-particle optics (8 atoms, 216 k-points, 108-point k-mesh for the optics, 136 bands, k·p interpolation between the k-points): 1.9 min on 4 vCPUs (Intel Xeon)."]}}